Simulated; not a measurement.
{"property": "formation energy and charge levels of a defect in a 2D semiconductor or insulator", "host": "monolayer h-BN (honeycomb)", "formula": "BN", "defect": "a vacancy on a site of B beside an adatom of H", "symbol": "v_B–H_ad", "series": ["Atoms on a site of B, beside an adatom of H, in monolayer h-BN, with what is put in changing", "Monolayers with a vacancy on the site of a cation beside H as an adatom, with the host changing"], "method": "Plane-wave PAW DFT in our DFT code, on a free-standing monolayer that repeats only in its plane, with no symmetry and no vibrations. r²SCAN+rVV10 made 87 rough relaxations in a cell of 50 sites at one k-point, from different sites, remade bonds, random moves and net spins, and from the lowest neutral shapes among 120 relaxations in the learned potential PET-MAD and in another. r²SCAN+rVV10 relaxed the lowest few at each charge in the main cell of 162 sites at Γ, and HSE06, which has no dispersion here, relaxed the lowest few of those, and each charge's shape at the next. r²SCAN+rVV10 also tried HSE06's lowest. rev-vdW-DF2 relaxed only r²SCAN+rVV10's lowest, or failing that HSE06's. Each of these three functionals has its own lattice, which is held. Forces were brought under 0.025 eV/Å. The charges from −2 to +2 were tried. The screened hybrid is a single point on HSE06's structure. It is r²SCAN with a share of exact exchange that follows the sheet's calculated screening, from 18% at short range to 100% at long range. Spin–orbit coupling is only in the values that name it, which are single points with any moment along the normal. Each listed charge's lowest state in the main cell was tested by our DFT code's search for lower electronic states. A charged cell is corrected to a lone defect by our own form of the dielectric-slab correction (after Komsa and others, Phys. Rev. X 4, 031044), with r²SCAN+rVV10's static polarisabilities and the far atoms' potentials.", "lab_check_and_known_error": "This kind missed its lab check for levels, sites and ionisation energies, and passed it for the type of doping. The levels were measured by tunnelling in Mo and W dichalcogenides on substrates, while these sheets are free, and are themselves uncertain by 0.1 to 0.35 eV. With spin–orbit shifts added, HSE06's one-electron levels missed 21 measured depths by 0.30 eV on average (14% of the gap, against a mark of 10%), mostly by being shallower, and ordered 87% of clearly different pairs rightly. Its charge transition levels missed 12 by 0.29 eV (15%), the screened hybrid's by 0.27 (14%), and both ordered only 55% rightly. HSE06 had the measured type of doping in 24 of 26 cases, and the site, shape or spin in 10 of 14, some of them measured on thicker crystals, and two hosts' ionisation energies missed by 3% on average. Before doubtful measurements were set aside those were 25 of 29, 10 of 15 and, for three hosts, 6%. No formation energy was checked against a measurement. In r²SCAN+rVV10, and mostly in Mo and W dichalcogenides, a cell about twice as large moved formation energies and levels by 0.02 eV on average (under 1% of the mean energy or gap), though a shallow carrier's can move by 0.2. In that functional VASP repeated 49 formation energies to 0.02 eV on average (0.7% of their mean size), and 99 levels to under 0.01 eV (0.3% of the gap). In 59 cases from across this kind, a search with three times the starts found an HSE06 state that was over 0.1 eV lower (4% of a typical gap) at 10 of 195 charges, by up to 0.85 eV, though at none in a Mo or W dichalcogenide.", "definitions": "A defect counts as named while its guests stay near their sites and no other atom leaves its own by most of a bond. Other defects of the same atoms, such as swaps, weren't searched in full. Charge transition levels are thermodynamic, between the lowest shapes and spins found at each charge, and include the weakly screened energy of charging a sheet in vacuum. Of the band gaps, only the screened hybrid's and G₀W₀'s have that energy too, so a level just beyond another method's edge (a negative depth) can be inside a free sheet's gap. The screened hybrid's depths can be a few tenths of an eV too large, as its gap is mostly wider than G₀W₀'s and lacks spin–orbit coupling. A substrate or a dielectric would narrow the gap, and make donors and acceptors shallower. A carrier spreads over the cell if its mean weight on the outer half of the atoms is over 60% of that on all. A charge that is only such a carrier isn't counted, and a method that doesn't hold a charge has no value for its levels. A defect that is positive at mid-gap acts as a donor, and one that is negative as an acceptor, while a neutral one may still be a deep trap. There two charges are given where a level lies within 0.1 eV, and a neutral defect's spread carrier counts as given up. The screening length is 2π times the in-plane polarisability. One-electron levels are Kohn–Sham eigenvalues above that method's valence band, aligned by the far atoms with no charge correction. They're among the ten bands on either side of the last filled one, less those that spread over the cell. Without spin or spin–orbit coupling each holds two electrons. HSE06's solid reservoirs have r²SCAN+rVV10's cells, which are scaled to its own minimum unless they hold layers, chains or molecules. In a limit that is rich in one of the host's elements, the monolayer sets the other's, and no further compound is considered. A method in which the monolayer is unstable against its elements has no such limits. Heights count from the bent sheet, and nearest atoms are in Å from the defect's middle, with z along the normal. Moments are Hirshfeld's. A small v is a vacancy.", "notes": ["The bottom of this sheet's conduction band is a weakly bound state near the vacuum level, so depths from it are less sure.", "v_B–H_ad(0) has opposed moments in HSE06, which favours them, so it may be a broken-symmetry stand-in for the true spin state. Its largest moment is 0.7 μB there, and 0.7 in r²SCAN+rVV10.", "v_B–H_ad(-2) bends or strains the whole cell, so its energy depends on the cell's size.", "v_B–H_ad(-2) fits the model of its charge poorly, so its correction is less sure.", "At the charge +2, r²SCAN+rVV10 didn't hold a further hole at the defect.", "At the charge +1, r²SCAN+rVV10 didn't hold a further hole at the defect.", "In HSE06 the charge -2 is stable over less than 0.15 eV, which is within the method's error."], "host_values": {"lattice_constants_Å": {"HSE06": [2.495], "r²SCAN+rVV10": [2.499], "rev-vdW-DF2": [2.509]}, "bonds_in_HSE06_Å": {"B–N": [1.44]}, "band_gap_eV": {"HSE06": 5.67, "screened hybrid": 7.72, "r²SCAN+rVV10": 5.21, "rev-vdW-DF2": 4.36, "r²SCAN+rVV10 with spin–orbit coupling": 5.21, "G₀W₀ from r²SCAN, on HSE06's structure": 7.34}, "valence_band_from_the_vacuum_eV": {"HSE06": -6.57, "screened hybrid": -7.85, "r²SCAN+rVV10": -6.04, "rev-vdW-DF2": -5.97, "r²SCAN+rVV10 with spin–orbit coupling": -6.04}, "static_screening_length_in_r²SCAN+rVV10_Å": 8.6, "formation_energy_eV_per_formula_unit": {"HSE06": -2.67, "r²SCAN+rVV10": -2.69, "rev-vdW-DF2": -2.55}}, "formation_energy_when_neutral_eV": {"from H₂ gas and α-B": {"HSE06": 7.63, "r²SCAN+rVV10": 7.3, "rev-vdW-DF2": 7.33}, "on the two limits": "They are lower bounds, since a guest's own compounds with the host's elements may form first, which can raise them by several eV.", "B-rich, with H from H₂ gas": {"HSE06": 7.63, "r²SCAN+rVV10": 7.3, "rev-vdW-DF2": 7.33}, "N-rich, with H from H₂ gas": {"HSE06": 4.96, "r²SCAN+rVV10": 4.62, "rev-vdW-DF2": 4.78}}, "energy_to_part_it_into_its_two_neutral_defects_eV": {"HSE06": 5.15, "r²SCAN+rVV10": 5.02, "rev-vdW-DF2": 5.06}, "charge_with_the_Fermi_level_at_mid_gap": {"HSE06": "-1", "screened hybrid": "0 or -1", "r²SCAN+rVV10": "-1", "rev-vdW-DF2": "-1"}, "charges_stable_within_the_gap": {"HSE06": [0, -1, -2], "screened hybrid": [0, -1, -2]}, "charge_transition_levels": [{"transition": "(0/-1)", "from_the_vacuum_eV": {"HSE06": -4.13, "screened hybrid": -4.03, "r²SCAN+rVV10": -4.14, "rev-vdW-DF2": -4.55, "r²SCAN+rVV10 with spin–orbit coupling": -4.14}, "above_the_valence_band_eV": {"HSE06": 2.44, "screened hybrid": 3.81, "r²SCAN+rVV10": 1.91, "rev-vdW-DF2": 1.42, "r²SCAN+rVV10 with spin–orbit coupling": 1.91}, "below_the_conduction_band_eV": {"HSE06": 3.23, "screened hybrid": 3.91, "r²SCAN+rVV10": 3.3, "rev-vdW-DF2": 2.94, "r²SCAN+rVV10 with spin–orbit coupling": 3.3}}, {"transition": "(-1/-2)", "from_the_vacuum_eV": {"HSE06": -0.91, "screened hybrid": -0.93, "r²SCAN+rVV10": -0.8, "rev-vdW-DF2": -1.05, "r²SCAN+rVV10 with spin–orbit coupling": -0.8}, "above_the_valence_band_eV": {"HSE06": 5.66, "screened hybrid": 6.92, "r²SCAN+rVV10": 5.24, "rev-vdW-DF2": 4.92, "r²SCAN+rVV10 with spin–orbit coupling": 5.24}, "below_the_conduction_band_eV": {"HSE06": 0.01, "screened hybrid": 0.8, "r²SCAN+rVV10": -0.03, "rev-vdW-DF2": -0.56, "r²SCAN+rVV10 with spin–orbit coupling": -0.03}}], "agreement_of_the_methods": "HSE06, r²SCAN+rVV10 and rev-vdW-DF2 agree on the sign of the formation energy from the elements, and span 0.33 eV, or 4% of the largest. HSE06, screened hybrid, r²SCAN+rVV10 and rev-vdW-DF2 agree on its charge at mid-gap, though a level lies close to there. From the vacuum, the 4 functionals' (0/-1) levels span 0.52 eV, or 9% of HSE06's gap. From the vacuum, the 4 functionals' (-1/-2) levels span 0.25 eV, or 4% of HSE06's gap.", "states": [{"charge": 0, "method": "HSE06", "net_spin_μB": 0, "structure": "One H lies 0.37 Å along the normal and 0.58 Å sideways from a site of B, with 1 N at 1.01 Å. From it, that site's other neighbours are 2 N at 2.00 Å. The sheet bends by 0.4 Å across the cell.", "largest_moments_μB": ["N 0.69", "N -0.69"], "Bader_charges_e": ["H +0.42"], "one_electron_levels_in_the_gap_eV": {"HSE06": ["2.48: up, empty, 81% on N, 14% on B, 6% on H", "2.48: down, empty, 81% on N, 14% on B, 6% on H"], "r²SCAN+rVV10 with spin–orbit coupling": ["1.51 (×2): empty"]}, "nearest_atoms": ["H -0.25 -0.14 -0.76", "N -1.10 -0.64 -0.54", "N 0.27 1.77 -0.53", "N 1.67 -0.65 -0.53", "B -2.28 0.13 -0.35", "B -1.03 -2.04 -0.35", "B -1.03 2.31 -0.35", "B 1.49 -2.05 -0.35", "B 1.54 2.33 -0.29", "B 2.79 0.17 -0.29", "N -2.26 1.58 -0.31", "N 0.23 -2.74 -0.32", "N 2.77 1.60 -0.20"], "next_states_found": [{"higher_by_eV": {"HSE06": 0.07}, "net_spin_μB": 2, "structure": "One H lies 0.30 Å along the normal and 0.55 Å sideways from a site of B, with 1 N at 1.01 Å. From it, that site's other neighbours are 2 N at 1.98 Å. The sheet bends by 0.5 Å across the cell."}]}, {"charge": -1, "method": "HSE06", "net_spin_μB": 1, "structure": "One H lies 0.24 Å along the normal and 0.56 Å sideways from a site of B, with 1 N at 1.02 Å. From it, that site's other neighbours are 2 N at 1.88 Å. The sheet bends by 0.3 Å across the cell.", "largest_moments_μB": ["N 0.40", "N 0.40"], "Bader_charges_e": ["H +0.50"], "one_electron_levels_in_the_gap_eV": {"HSE06": ["0.47: up, filled, 83% on N, 14% on B", "0.67: up, filled, 82% on N, 18% on B", "0.72: up, filled, 85% on N, 13% on B", "0.95: up, filled, 83% on N, 13% on B", "0.43: down, filled, 83% on N, 13% on B", "0.88: down, filled, 79% on N, 20% on B", "0.92: down, filled, 84% on N, 15% on B", "1.41: down, filled, 78% on N, 13% on B, 8% on H", "3.94: down, empty, 81% on N, 14% on B, 5% on H"], "r²SCAN+rVV10 with spin–orbit coupling": ["0.06: filled", "0.45: filled", "0.49: filled", "0.69: filled", "0.75: filled", "0.88: filled", "0.92: filled", "1.17: filled", "1.28: filled", "3.01: empty"]}, "charge_correction_eV": 0.9, "nearest_atoms": ["H 0.00 0.00 -0.49", "N -0.88 -0.51 -0.49", "N 0.53 1.77 -0.14", "N 1.80 -0.43 -0.14", "B -2.05 0.25 -0.32", "B -0.80 -1.90 -0.33", "B -0.73 2.39 -0.16", "B 1.71 -1.83 -0.17", "B 2.98 0.29 -0.08", "B 1.74 2.43 -0.07", "N 0.46 -2.59 -0.24", "N -2.01 1.70 -0.23", "N 3.01 1.74 -0.05"]}, {"charge": -2, "method": "HSE06", "net_spin_μB": 0, "structure": "One H lies 0.47 Å sideways from a site of B, with 1 N at 1.04 Å. From it, that site's other neighbours are 2 N at 1.88 Å. The sheet bends by 0.6 Å across the cell.", "Bader_charges_e": ["H +0.55"], "one_electron_levels_in_the_gap_eV": {"HSE06": ["0.09: filled, 83% on N, 17% on B", "0.18: filled, 80% on N, 19% on B", "0.28: filled, 82% on N, 18% on B", "0.54: filled, 82% on N, 18% on B", "0.62: filled, 77% on N, 22% on B", "1.18: filled, 80% on N, 16% on B", "1.99: filled, 73% on N, 26% on B", "2.11: filled, 78% on N, 20% on B", "2.51: filled, 78% on N, 14% on B, 8% on H", "3.36: filled, 80% on N, 15% on B, 5% on H"], "r²SCAN+rVV10 with spin–orbit coupling": ["0.11 (×2): filled", "0.23 (×2): filled", "0.31 (×2): filled", "0.56 (×2): filled", "0.66 (×2): filled", "1.18 (×2): filled", "1.93 (×2): filled", "2.06 (×2): filled", "2.68 (×2): filled", "3.46 (×2): filled"]}, "charge_correction_eV": 3.6, "nearest_atoms": ["H 0.00 0.00 0.00", "N -0.90 -0.52 0.00", "N 0.43 1.74 0.58", "N 1.72 -0.50 -0.59", "B -2.07 0.23 0.16", "B -0.83 -1.91 -0.16", "B 1.61 2.36 0.26", "B 2.86 0.21 -0.26", "B -0.77 2.38 0.42", "B 1.69 -1.86 -0.42", "N -2.08 1.67 0.33", "N 0.41 -2.64 -0.33", "N 2.89 1.67 0.00"]}], "lowest_neutral_shapes_of_the_search": [{"method": "r²SCAN+rVV10, roughly, in the small cell", "above_the_lowest_eV": 0.0, "net_spin_μB": 2, "structure": "One H lies 0.33 Å along the normal and 0.50 Å sideways from a site of B, with 1 N at 1.01 Å. From it, that site's other neighbours are 2 N at 2.03 Å. The sheet bends by 0.2 Å across the cell."}, {"method": "r²SCAN+rVV10, roughly, in the small cell", "above_the_lowest_eV": 0.36, "net_spin_μB": 0, "structure": "One H lies 0.58 Å along the normal and 0.62 Å sideways from a site of B, with 1 N at 1.00 Å. From it, that site's other neighbours are 2 N at 2.06 Å. The sheet bends by 0.3 Å across the cell."}], "run_times": ["r²SCAN+rVV10 single point in our DFT code (50 atoms): 9 s on 4 vCPUs (AMD EPYC).", "r²SCAN+rVV10 rough relaxations of the search, up to eight in turn, in our DFT code, 15 runs (50 atoms): 51 to 588 s each on 4 vCPUs (AMD EPYC, Intel Xeon).", "relaxations with a learned potential, and not DFT (50 atoms): 8 s on one shared H100.", "relaxations with the learned potential PET-MAD, and not DFT (50 atoms): 188 s on 16 vCPUs (AMD EPYC).", "r²SCAN+rVV10 single point in our DFT code, 5 runs (162 atoms): 28 to 65 s each on 16 vCPUs (AMD EPYC).", "r²SCAN+rVV10 relaxation in our DFT code, 7 runs (162 atoms): 59 to 347 s each on 16 vCPUs (AMD EPYC, Intel Xeon).", "HSE06 single point in our DFT code (162 atoms): 16 s on one H200.", "HSE06 relaxation in our DFT code, 4 runs (162 atoms): 535 to 1,464 s each on 16 vCPUs (AMD EPYC, Intel Xeon).", "HSE06 relaxation in our DFT code, 5 runs (162 atoms): 12 to 25 s each on one H200.", "HSE06 search for a lower electronic state in our DFT code, 3 runs (162 atoms): 29 to 30 s each on one H200.", "r²SCAN+rVV10 search for a lower electronic state in our DFT code, 3 runs (162 atoms): 123 to 230 s each on 16 vCPUs (AMD EPYC, Intel Xeon).", "screened hybrid single point in our DFT code (162 atoms): 33 s on one H200.", "screened hybrid single point with a search for a lower electronic state in our DFT code, 2 runs (162 atoms): 81 s each on one H200.", "rev-vdW-DF2 single point in our DFT code (162 atoms): 27 s on 16 vCPUs (AMD EPYC).", "rev-vdW-DF2 relaxation with a search for a lower electronic state in our DFT code, 3 runs (162 atoms): 134 to 446 s each on 16 vCPUs (AMD EPYC, Intel Xeon).", "r²SCAN+rVV10 spin–orbit single point in our DFT code (162 atoms): 14 s on one H200.", "r²SCAN+rVV10 spin–orbit single point with a search for a lower electronic state in our DFT code, 2 runs (162 atoms): 19 s each on one H200.", "screened hybrid single point with a search for a lower electronic state in our DFT code (162 atoms): 44 s on one H100.", "r²SCAN+rVV10 spin–orbit single point with a search for a lower electronic state in our DFT code (162 atoms): 11 s on one H100."]}